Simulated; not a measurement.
{"formula": "GaAlAs2", "space_group": "P-4m2", "property": "point defect", "of": {"defect": "Si on Ga's site"}, "method": {"name": "r²SCAN supercell at one k-point, searched from several starting structures in PBEsol, corrected for its size, and set against HSE06's band edges, with the energies of the states that are stable or nearly so from a larger supercell of 96 atoms", "program": "VASP 6.6.1, with our DFT code for the band edges and the permittivity, and pydefect 0.10.1 for the correction", "known_error": "Twenty donors' levels were 0.15 eV from measured ones on average, but the seven deeper than 0.1 eV were 0.4 off and the worst 1.4; formation energies were 0.5 eV off for Schottky and Frenkel pairs, nearly all in halides, and a like calculation of neutral oxygen vacancies was 0.8 eV off; those tests had no larger supercell."}, "notes": ["Charges from +1 to −1 were calculated, in a supercell of 48 atoms whose images lie 10.6 Å apart. There, at one mean-value k-point, away from Γ, VASP relaxed nine defect structures with PBEsol, and then, with r²SCAN, the best at each charge that the defect held. A relaxation stops, often at its first step in the second functional, once it is predicted to gain under 4 meV more in the first or 8 meV in the second, and that gain is counted. One that runs out of steps may have up to 50 meV left. The size correction (after Kumagai and Oba) uses a static permittivity of 11.7 to 11.8 by axis.", "A DX centre isn't ruled out, since the search has missed that deep state of charge −1 in other such donors. Only the nearest neighbours are listed, so longer bonds may be left out.", "The remaining notes are on the crystal's structure and ground state.", "The gap in r²SCAN is typically 20 to 30% too narrow, by our tests."], "caution": "Some of these results are doubtful; see the notes after them.", "structure": {"cell": {"a": 4.013, "c": 5.668}, "sites": [["Ga", "1a", 0, 0, 0], ["Al", "1c", 0.5, 0.5, 0.5], ["As", "2g", 0, 0.5, 0.2507]], "relaxed_in": "r²SCAN", "starting_structure": "an ordered model of a disordered alloy, made by putting other elements into a structure from the Materials Project or the Crystallography Open Database and relaxing it with the learned potential PET-OMat"}, "values": {"host_band_gap_eV": 1.84, "stable_charges": [1, 0], "transition_levels": [{"charges": "+1/0", "above_valence_band_eV": 1.83, "below_conduction_band_eV": 0.02, "kind": "shallow donor"}], "formation_energy_with_fermi_level_at_valence_band_top_eV": {"+1": -0.53, "0": 1.3, "-1": 3.27}, "formation_energy_with_fermi_level_in_mid_gap_eV": 0.39, "growth_for_these_energies": {"favours_the_defect": "most", "chemical_potentials_from_elements_at_0_K_eV": {"Si": 0.0, "Ga": -0.66}, "in_equilibrium_with": ["solid AlAs from the Materials Project", "solid SiAs (structure by analogy)"]}}, "ground_state": {"method": "r²SCAN", "program": "our DFT code", "energy_above_hull_meV_per_atom": 4, "magnetic_order": "none"}, "notes_on_the_results": {"notes": ["Aligned by the mean electrostatic potential, HSE06's valence-band top lies 0.20 eV below r²SCAN's, and its conduction-band bottom 0.19 eV above r²SCAN's, whose gap is 1.45 eV with the supercell's settings. Unless it is said below, a deep level stays put while those edges move, so its depth changes by that edge's shift.", "With r²SCAN, VASP also relaxed the states that are stable or nearly so in a larger supercell, of 96 atoms whose images lie 13.9 Å apart, and corrected them likewise. That changed their energies by −0.01 eV at +1, −0.20 eV at 0 and −0.02 eV at −1. The results include those changes, while the structures and any other state's energy are the first cell's. Counting from the valence-band top, the first cell alone gave (+1/0) shallow, about 0.017 eV from the conduction-band bottom by a hydrogen-like model.", "The level (+1/0) is shallow: no deeper state of its electron was found by a search that began in PBEsol, and a hydrogen-like model with a calculated band mass of 0.17 free-electron masses binds it by roughly 0.017 eV. No negative state was found to be stable in the gap (though the crossing (+1/−1) lies only 0.06 eV inside the conduction band).", "At a charge of +1, it has 4 As at 2.39 Å, where Ga had 4 As at 2.46 Å.", "At a charge of −1 it or the atoms near it can rearrange, but the best such structure that was found misses being stable by 0.13 eV where it comes nearest: it has 3 As at 2.41 Å and 2 Al at 2.92 Å, where Ga had 4 As at 2.46 Å, and lies 1.4 Å off the site.", "These energies put the crystal 4 meV per atom above its competing phases of other formulas, which is within the functional's error, so it is taken as level with them, which narrows the chemical potentials' range or fixes them.", "With the Fermi level less than 0.53 eV above the valence-band top its energy is below zero, so it would form until it had pushed the Fermi level back.", "Another form of this crystal is 1 meV per atom lower, so this one may be unstable to a distortion that this supercell can't hold."]}, "run_times": {"this_property": ["Our DFT code, r²SCAN single point (4 atoms, 96 k-points): 5 s on 4 vCPUs (AMD EPYC).", "Our DFT code, HSE06 single point with band energies (4 atoms, 245 k-points, bands at 2 k-points): 21 s on 16 vCPUs (AMD EPYC).", "Our DFT code, r²SCAN single point with band energies (4 atoms, 245 k-points, bands at 4 k-points): 5 s on 4 vCPUs (AMD EPYC).", "Our DFT code, r²SCAN DFPT Γ-point phonons, permittivity and Born charges with their ground state (4 atoms, 150 k-points, 968-point k-mesh for the density and further k-points of its own for the field's response): 52 s on 4 vCPUs (AMD EPYC).", "pydefect, finite-size charge corrections, 10 runs: 2 s each on 4 vCPUs (AMD EPYC), summing to 20 s.", "Its runs, timed or not, include those on the perfect crystal, and any on an element, but not those behind its hull of competing phases."]}}